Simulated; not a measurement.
{"formula": "CeCu3Fe4O12", "space_group": "Im-3", "property": "magnetic ground state among collinear orders", "method": {"name": "r²SCAN+U (U = 1 eV on Ce and 2.5 eV on Fe)", "program": "dft", "known_error": "On oxides and halides with a U in our tests, it told rightly whether a magnet has a net moment or is an antiferromagnet in 158 of 184, missed measured ordered moments by 0.3 μB on average, and gave an order to 10 of 11 that really have none."}, "notes": ["The moments are spins alone, and a site's is that within a sphere whose radius is about 0.4 of its atom's shortest bond.", "r²SCAN binds monovalent Cu in oxides too weakly against divalent Cu and the metal, by about 0.1 eV for each Cu atom in our test against measurement. So it makes Cu₂O unstable against CuO and Cu, though the real one is stable."], "caution": "Some of these results are doubtful; see the notes after them.", "values": {"magnetic_order": "antiferromagnetic", "kind_of_order_is_decided_in_this_method": true, "net_moment_μB_per_formula_unit": 0.0, "site_moments_μB": {"Ce": [0.13, -0.13], "Cu": [0.24, -0.24], "Fe": [3.89, -3.89]}, "list_of_orders": [{"order": "the ground state's order (spins opposed in all of the Fe–Fe pairs at 3.69 Å and none at 5.22 Å)", "energy_meV_per_magnetic_atom": -46}, {"order": "parallel spins on Fe with Cu opposed", "energy_meV_per_magnetic_atom": 0}, {"order": "spins opposed in 2/3 of the Fe–Fe pairs at 3.69 Å and 2/3 at 5.22 Å", "energy_meV_per_magnetic_atom": 10.5}, {"order": "spins opposed in half of the Fe–Fe pairs at 3.69 Å and half at 5.22 Å", "energy_meV_per_magnetic_atom": 27}]}, "structure": {"cell": {"a": 7.4}, "sites": [["Ce", "2a", 0, 0, 0], ["Cu", "6b", 0, 0.5, 0.5], ["Fe", "8c", 0.25, 0.25, 0.25], ["O", "24g", 0, 0.1659, 0.3052]], "relaxed_in": "r²SCAN+U (U = 1 eV on Ce and 2.5 eV on Fe)", "starting_structure": "a calculated one from the Materials Project"}, "measured": ["The measured magnetic order of its Fe atoms is antiferromagnetic, by magnetic susceptibility and neutron diffraction, on a powder (Yamada et al., Inorganic Chemistry, 2014).", "A real order can be non-collinear, or repeat over a longer distance than any of the few arrangements that are calculated."], "ground_state": {"method": "r²SCAN+U", "program": "dft", "energy_above_hull_meV_per_atom": 44}, "notes_on_the_results": {"notes": ["By their coarse meshes of k-points, the list's energies can be several meV off.", "Spins are opposed in all of the Fe–Fe pairs at 3.70 Å and in none at 5.23 Å. The spins form alternating (111) layers, 2.1 Å apart.", "This is the lowest state found from 15 collinear starts. The list's distances and energies, per Fe, are from rougher runs with fewer k-points, on the structure relaxed from parallel spins. With the two compared states relaxed and with the full k-points, this state lies 121 meV per Fe below the state whose large Fe spins are parallel. The list leaves out further states, from +34 up.", "This order ends lower than in the list, after a relaxation that shifts atoms by up to 0.06 Å.", "The electrons with a U may settle in several states, and this is the lowest that a search found in this cell.", "The ground state's Fermi level lies about 0.1 eV above a gap of about 0.6 eV, with 2 electrons between them for every 40 atoms.", "The crystal comes out as a metal with its U, which suits insulators: a U favours moments, and an order of charges or orbitals that would open a gap can be missed."]}}